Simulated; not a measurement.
{"formula": "La4SiO8", "space_group": "Pnma", "property": "Seebeck coefficient against doping and temperature", "of": {"carriers": "electrons"}, "method": {"name": "Boltzmann equation at a constant relaxation time, on r²SCAN's bands with spin–orbit coupling", "program": "The DFT code and BoltzTraP2 26.3.1", "known_error": "In our only tests with gaps over 1 eV in r²SCAN, on three oxides and TiCoSb, whose gaps reach 2.2 eV, it fell short of all 14 measured coefficients, typically by a third. Our checks add no k-points between the lines that a note describes, so a value can occasionally be off by several times what they show, above all where many bands cross near an edge, as in a supercell."}, "notes": ["Each mass is that of one parabolic band with as many electrons and the same conductivity or Seebeck coefficient.", "The values without an axis are for grains of all orientations side by side.", "While one sign of carrier conducts, the coefficient depends on how the relaxation time changes with energy, and not on its length. The second set of values has scattering in proportion to the density of states, which in doped crystals missed measurements by more, nearly always falling short, and sometimes had the wrong sign.", "Doping only moves the Fermi level in the static crystal's bands, which is crude at 10²¹ per cm³. Phonon drag and polarons are left out, and whether the crystal can be so doped or so heated isn't calculated.", "The remaining notes are on the crystal's structure and ground state.", "The gap in r²SCAN is typically 20 to 30% too narrow, by our tests."], "caution": "Some of these results are doubtful; see the notes after them.", "structure": {"cell": {"a": 18.127, "b": 7.642, "c": 5.795}, "sites": [["La", "4c", 0.0095, 0.25, 0.0124], ["La", "4c", 0.2185, 0.25, 0.0275], ["La", "8d", 0.1053, 0.0085, 0.514], ["Si", "4c", 0.3082, 0.25, 0.4927], ["O", "4c", 0.1166, 0.25, 0.2592], ["O", "4c", 0.1246, 0.25, 0.7688], ["O", "4c", 0.3386, 0.25, 0.7605], ["O", "4c", 0.3764, 0.25, 0.3014], ["O", "8d", 0.0043, 0.5148, 0.26], ["O", "8d", 0.2409, 0.5747, 0.9328]], "relaxed_in": "r²SCAN", "starting_structure": "a guess, made by putting other elements into another crystal's structure, and relaxing or resizing it with learned potentials"}, "values": {"net_doping_per_cm3": [1e+18, 1e+19, 1e+20, 1e+21], "seebeck_coefficient_microvolt_per_K": {"300 K": [-730, -532, -333, -139], "600 K": [-783, -584, -386, -186], "900 K": [-807, -609, -410, -210]}, "seebeck_coefficient_with_scattering_by_density_of_states_microvolt_per_K": {"300 K": [-723, -525, -328, -135], "600 K": [-773, -575, -376, -175], "900 K": [-796, -597, -398, -197]}, "seebeck_coefficient_by_axis_microvolt_per_K": {"a": {"300 K": [null, null, null, null], "600 K": [null, null, null, null], "900 K": [null, null, null, null]}, "b": {"300 K": [-768, -570, -372, -188], "600 K": [-828, -630, -431, -229], "900 K": [-841, -642, -443, -240]}, "c": {"300 K": [-718, -519, -321, -119], "600 K": [-757, -558, -360, -156], "900 K": [-778, -580, -381, -179]}}, "conductivity_over_relaxation_time_1e18_per_ohm_m_s": {"300 K": [0.005, 0.05, 0.5, 4.7], "600 K": [0.0045, 0.045, 0.44, 4.3], "900 K": [0.0039, 0.039, 0.38, 3.7]}, "conductivity_over_relaxation_time_by_axis_1e18_per_ohm_m_s": {"a": {"300 K": [null, null, null, null], "600 K": [null, null, null, null], "900 K": [null, null, null, null]}, "b": {"300 K": [0.0032, 0.032, 0.33, 3.6], "600 K": [0.0042, 0.042, 0.42, 4.5], "900 K": [0.0044, 0.044, 0.44, 4.5]}, "c": {"300 K": [0.01, 0.1, 1.0, 9.4], "600 K": [0.008, 0.08, 0.79, 7.1], "900 K": [0.0061, 0.061, 0.6, 5.4]}}, "fermi_level_above_the_conduction_band_bottom_eV": {"300 K": [-0.16, -0.1, -0.04, 0.03], "600 K": [-0.37, -0.25, -0.13, 0.0], "900 K": [-0.59, -0.41, -0.23, -0.04]}, "conductivity_mass_in_electron_masses": {"300 K": [5.6, 5.6, 5.7, 6.0], "600 K": [6.3, 6.3, 6.3, 6.6], "900 K": [7.3, 7.3, 7.3, 7.7]}, "seebeck_mass_in_electron_masses": {"300 K": [6.2, 6.2, 6.2, 5.5], "600 K": [4.7, 4.7, 4.7, 4.3], "900 K": [3.8, 3.8, 3.8, 3.5]}, "highest_power_factor_over_relaxation_time_1e10_W_per_m_K2_s": {"300 K": 9.5, "600 K": 15, "900 K": 16}, "doping_at_that_power_factor_per_cm3": {"300 K": 7e+20, "600 K": 1e+21, "900 K": 1e+21}, "seebeck_coefficient_at_that_power_factor_microvolt_per_K": {"300 K": -173, "600 K": -186, "900 K": -210}, "gap_of_these_bands_eV": 4.54}, "ground_state": {"method": "r²SCAN", "program": "dft", "energy_above_hull_meV_per_atom": 0, "magnetic_order": "none"}, "notes_on_the_results": {"notes": ["The electrons are so heavy that they may hop rather than move in bands, which the calculation assumes.", "The bands have a gap of 4.54 eV, against a gap of 4.54 eV without spin–orbit coupling. r²SCAN puts empty f bands too low and filled ones too high, so these results would be unreliable if the narrow f bands of La lay near a band edge, which this calculation doesn't tell.", "The sums count the calculated bands' states within 1.2 eV of the band edges, with BoltzTraP2's limit on the Fermi function's argument (fd._FD_XMAX) set to 60. For the second set, our script finds the mean squared velocity at each energy in bins of 0.005 meV, on up to eight randomly shifted k-meshes.", "BoltzTraP2 interpolated the bands from 189 k-points that symmetry leaves distinct, and misses further points near the edges by about 2 meV. The crystal's lattice planes lie up to 18.1 Å apart, so each k-point near a band edge was put on a line of 16 across the zone, at right angles to those planes. As a check, the sums were repeated with lines of half as many, and with a Fourier series that is smoother from one line to the next, each time with other random shifts. That changes the given tables of Seebeck coefficients and conductivities by 2% or less, with a coefficient's size taken as at least 86 μV/K and at most 500. Any that it changes by over 5%, or doesn't give, is null, as is an axis's coefficient wherever its conductivity is. So is any mass or power factor that rests on one, or itself changes by over 10%, or whose best doping isn't settled.", "The highest power factor is sought among the dopings of 10¹⁷ to 10²¹ per cm³ that give the coefficient the carriers' own sign, and leave the Fermi level within 0.5 eV of the gap. At 600 and 900 K it is still rising at one of those limits."]}, "run_times": {"this_property": ["r²SCAN+SOC single point with band energies, 2 runs (52 atoms, 12 k-points): 1.9 min (bands at 18 k-points) and 3.3 min (bands at 47 k-points) on 16 vCPUs (Intel Xeon).", "r²SCAN+SOC single point with band energies, 2 runs (52 atoms, 12 k-points, bands at 77 k-points): 6.2 to 6.8 min each on 16 vCPUs (Intel Xeon).", "BoltzTraP2, band interpolation and Boltzmann transport, 3 runs (52 atoms, 80 bands): from 65 s (105 irreducible k-points) to 2.0 min (189 irreducible k-points) on 4 vCPUs (Intel Xeon), summing to 5.1 min.", "Together these used 5.2 vCPU-hours."]}}